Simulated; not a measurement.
{"material": "amorphous Hf₀.₇Ca₀.₃O₁.₇ on GaN", "family": "amorphous insulators on GaN and silicon carbide", "design": {"channel": "GaN", "host": "Hf", "guest": "Ca", "share": 0.3, "nitrogen": 0}, "what": "one cell of amorphous Hf₀.₇Ca₀.₃O₁.₇", "formula": "Ca11Hf26O63", "method": "Quenched from the melt with the learned potential PET-MAD, which also gave the vibrations, and relaxed with its cell in r²SCAN (our DFT code). The gap with vibrations is from one snapshot, so its difference from the gap at rest is noisy. A gap is at Γ. It passes over one filled level for every 20 anions, and up to as many empty ones that are spread over fewer than ten atoms. The optical permittivity is from r²SCAN in VASP.", "check_against_measurements": {"summary": "Barriers for holes were compared with 18 photoemission values from three groups, mostly of simple oxides on GaN. A change of insulator within one group's values was 0.63 eV off, against 1.03 eV for predicting no change, but among the metal oxides alone it was hardly better than predicting no change. Barriers for electrons failed the same check (1.6 eV off, no better than no change), and oxynitrides, the interface's own dipole and the other properties are unchecked.", "properties": {"barrier for holes": {"bar": "missed, with an error in a change of 0.63 eV, where 0.5 was allowed and predicting no change gives 1.03", "least_change_taken_as_resolved": "0.65 eV"}}, "failed": {"barrier for electrons": "an error in a change of 1.63 eV, against a bar of 0.50 and 1.60 for predicting no change"}}, "known_limit": "Against 12 measured cases on GaN and SiC, ten of this method's conduction edges were within about 0.8 eV, as often high as low. MgO's was about 3 eV too low, and that of an oxide of Al and Ti 1.5 eV too high. So a change in the barrier for electrons between insulators was no better than predicting none.", "caveats": ["By our own rule, a cell is partly crystallised if its cations' strongest Bragg peak is over half a perfect crystal's. Glassy ones have 0.15 to 0.4 of it, and some lie between.", "The hybrid's gaps of these glasses can miss those of real films by about 2 eV either way. Silica's is 9.9 eV against a measured 8.9 (Afanas'ev and Stesmans, 2000), and MgO's barriers on GaN are 2.3 eV for holes and 0.1 for electrons, against a measured 1.2 and 2.8 (Supardan and colleagues, 2019)."], "quench_ps": 14.1, "partly_crystallised": false, "density_g_cm3": 7.255, "optical_permittivity_zz": 3.724, "gap_ev": {"r2scan": 4.191, "hse06": 5.23, "dielectric_dependent_pbe0": 6.146, "dielectric_dependent_pbe0_with_vibrations": 6.052}, "cations": {"Ca": {"anions_around": 6.182, "median_bond_angstrom": 2.388}, "Hf": {"anions_around": 6.038, "median_bond_angstrom": 2.088}}, "largest_force_left_ev_angstrom": 0.027, "structure_from_learned_potential": {"lattice_angstrom": [[11.17, 0.0, 0.0], [0.0, 11.17, 0.0], [0.0, 0.0, 11.17]], "sites_fractional": [["Hf", 0.9831, 0.3323, 0.7803], ["Hf", 0.1263, 0.7125, 0.4243], ["O", 0.2074, 0.0319, 0.3174], ["Ca", 0.7622, 0.3147, 0.2996], ["Ca", 0.7077, 0.655, 0.423], ["O", 0.1415, 0.5306, 0.4786], ["Hf", 0.8983, 0.9568, 0.3091], ["Ca", 0.3542, 0.8989, 0.2591], ["O", 0.9401, 0.614, 0.3938], ["O", 0.4235, 0.0515, 0.4068], ["Hf", 0.4913, 0.1963, 0.5069], ["O", 0.5761, 0.5156, 0.7656], ["O", 0.769, 0.2367, 0.1201], ["Ca", 0.2151, 0.4466, 0.2798], ["O", 0.6501, 0.7942, 0.5638], ["O", 0.715, 0.9623, 0.3638], ["O", 0.7867, 0.5531, 0.58], ["Hf", 0.1711, 0.3127, 0.0058], ["O", 0.5329, 0.7971, 0.312], ["O", 0.2744, 0.829, 0.0859], ["Hf", 0.7169, 0.9465, 0.5423], ["Hf", 0.234, 0.0925, 0.8275], ["O", 0.3644, 0.9419, 0.6309], ["O", 0.0165, 0.0203, 0.1617], ["O", 0.1438, 0.2523, 0.8253], ["O", 0.9497, 0.7773, 0.7887], ["O", 0.3964, 0.6505, 0.9985], ["O", 0.6253, 0.1205, 0.8336], ["Hf", 0.218, 0.6591, 0.0611], ["O", 0.6625, 0.5181, 0.2709], ["Hf", 0.4516, 0.8269, 0.9876], ["O", 0.3892, 0.6731, 0.6547], ["Ca", 0.8343, 0.3838, 0.0071], ["O", 0.8872, 0.3509, 0.4546], ["Ca", 0.255, 0.7846, 0.7346], ["Hf", 0.4575, 0.5146, 0.6326], ["Hf", 0.233, 0.3548, 0.5493], ["Hf", 0.7972, 0.1134, 0.8032], ["O", 0.0179, 0.8203, 0.3134], ["Hf", 0.8855, 0.1176, 0.0706], ["O", 0.3976, 0.1454, 0.7903], ["O", 0.5877, 0.2848, 0.3891], ["Hf", 0.6971, 0.6032, 0.1164], ["Hf", 0.9544, 0.4954, 0.5298], ["Hf", 0.267, 0.0175, 0.492], ["Hf", 0.9861, 0.1991, 0.5072], ["O", 0.0578, 0.3424, 0.6103], ["O", 0.8633, 0.5357, 0.1369], ["O", 0.514, 0.3267, 0.6247], ["O", 0.1219, 0.2691, 0.3983], ["O", 0.7918, 0.9841, 0.1606], ["O", 0.3924, 0.5435, 0.2245], ["O", 0.5896, 0.0663, 0.5985], ["O", 0.5252, 0.5648, 0.4723], ["O", 0.2268, 0.477, 0.0672], ["O", 0.9609, 0.517, 0.7234], ["O", 0.7869, 0.7486, 0.2324], ["Hf", 0.1131, 0.1624, 0.2481], ["Ca", 0.1018, 0.9169, 0.0063], ["O", 0.4962, 0.9578, 0.1145], ["O", 0.9336, 0.1322, 0.3452], ["Hf", 0.5023, 0.444, 0.3309], ["O", 0.2422, 0.2638, 0.1762], ["O", 0.2151, 0.1097, 0.9993], ["O", 0.8083, 0.9578, 0.7072], ["O", 0.0926, 0.0519, 0.5614], ["Hf", 0.641, 0.8822, 0.2067], ["O", 0.6261, 0.7642, 0.0592], ["O", 0.0276, 0.4349, 0.9284], ["O", 0.1403, 0.6352, 0.241], ["O", 0.8058, 0.6143, 0.903], ["O", 0.9106, 0.2132, 0.9085], ["O", 0.896, 0.9296, 0.4986], ["O", 0.7872, 0.3616, 0.7989], ["O", 0.3676, 0.3239, 0.9659], ["O", 0.3493, 0.9288, 0.8708], ["O", 0.6088, 0.4866, 0.0194], ["O", 0.8511, 0.0003, 0.9333], ["Ca", 0.7623, 0.8255, 0.881], ["Hf", 0.4302, 0.4655, 0.0613], ["O", 0.3556, 0.3846, 0.4237], ["O", 0.2676, 0.8204, 0.4272], ["O", 0.0225, 0.2545, 0.1085], ["O", 0.1713, 0.6703, 0.885], ["Hf", 0.9555, 0.6703, 0.2157], ["O", 0.5659, 0.8643, 0.8484], ["Hf", 0.9919, 0.9089, 0.6609], ["Ca", 0.4122, 0.172, 0.1069], ["Hf", 0.9972, 0.6282, 0.8729], ["Ca", 0.4564, 0.7753, 0.5022], ["O", 0.491, 0.3409, 0.1763], ["O", 0.1131, 0.9619, 0.7908], ["O", 0.3029, 0.4372, 0.6812], ["O", 0.9004, 0.1848, 0.6684], ["Ca", 0.5252, 0.3015, 0.8195], ["O", 0.0232, 0.7155, 0.0482], ["O", 0.0867, 0.7772, 0.5876], ["Hf", 0.4933, 0.0006, 0.7553], ["Hf", 0.7494, 0.525, 0.7517], ["O", 0.3045, 0.1868, 0.5613]]}, "structure_after_r2scan": {"lattice_angstrom": [[11.214, -0.009, -0.075], [-0.009, 10.866, 0.003], [-0.075, 0.003, 11.438]], "sites_fractional": [["Hf", 0.989, 0.3268, 0.7805], ["Hf", 0.1231, 0.7145, 0.4292], ["O", 0.2076, 0.0278, 0.3185], ["Ca", 0.7688, 0.3214, 0.3012], ["Ca", 0.7151, 0.6659, 0.4206], ["O", 0.1393, 0.5311, 0.4842], ["Hf", 0.8936, 0.9635, 0.3144], ["Ca", 0.3524, 0.8864, 0.2588], ["O", 0.9369, 0.5897, 0.3794], ["O", 0.4333, 0.0332, 0.4053], ["Hf", 0.4992, 0.1916, 0.4986], ["O", 0.5787, 0.5181, 0.7492], ["O", 0.7705, 0.2549, 0.1192], ["Ca", 0.2191, 0.4531, 0.2823], ["O", 0.6568, 0.7911, 0.577], ["O", 0.7274, 0.9198, 0.3765], ["O", 0.7964, 0.559, 0.5738], ["Hf", 0.1666, 0.3115, 0.0131], ["O", 0.5356, 0.79, 0.3076], ["O", 0.2718, 0.8349, 0.0818], ["Hf", 0.7215, 0.9478, 0.5506], ["Hf", 0.2374, 0.0913, 0.8396], ["O", 0.3698, 0.9329, 0.6268], ["O", 0.0052, 0.013, 0.1637], ["O", 0.1453, 0.2526, 0.8364], ["O", 0.954, 0.7838, 0.7897], ["O", 0.3931, 0.652, 0.9976], ["O", 0.6178, 0.1274, 0.8238], ["Hf", 0.2131, 0.6626, 0.0578], ["O", 0.6651, 0.5197, 0.2744], ["Hf", 0.451, 0.8299, 0.9885], ["O", 0.3783, 0.6634, 0.6347], ["Ca", 0.823, 0.394, 0.9918], ["O", 0.8781, 0.334, 0.4737], ["Ca", 0.2572, 0.7776, 0.7307], ["Hf", 0.4612, 0.5078, 0.6152], ["Hf", 0.2329, 0.3549, 0.5467], ["Hf", 0.7923, 0.1193, 0.808], ["O", 0.0018, 0.8166, 0.3318], ["Hf", 0.877, 0.124, 0.0757], ["O", 0.3877, 0.146, 0.7713], ["O", 0.5885, 0.2842, 0.3811], ["Hf", 0.6929, 0.6039, 0.1244], ["Hf", 0.9552, 0.4859, 0.5282], ["Hf", 0.2741, 0.0125, 0.4883], ["Hf", 0.986, 0.1822, 0.5121], ["O", 0.0623, 0.333, 0.6125], ["O", 0.8581, 0.5362, 0.1311], ["O", 0.5284, 0.3203, 0.6152], ["O", 0.1202, 0.2674, 0.4023], ["O", 0.7736, 0.0117, 0.1834], ["O", 0.3961, 0.5515, 0.2226], ["O", 0.5912, 0.0607, 0.5959], ["O", 0.5409, 0.5696, 0.469], ["O", 0.2265, 0.4779, 0.0728], ["O", 0.9667, 0.5135, 0.7195], ["O", 0.7902, 0.7522, 0.2179], ["Hf", 0.11, 0.1618, 0.2526], ["Ca", 0.0922, 0.919, 0.0077], ["O", 0.4916, 0.9596, 0.1182], ["O", 0.9364, 0.143, 0.3383], ["Hf", 0.5035, 0.4506, 0.33], ["O", 0.2391, 0.2663, 0.1845], ["O", 0.2173, 0.1084, 0.0082], ["O", 0.8069, 0.9562, 0.713], ["O", 0.1146, 0.0537, 0.5725], ["Hf", 0.6395, 0.8833, 0.2063], ["O", 0.6222, 0.7676, 0.0602], ["O", 0.0254, 0.4362, 0.9285], ["O", 0.1401, 0.6442, 0.2425], ["O", 0.8075, 0.6065, 0.8856], ["O", 0.9077, 0.2151, 0.9142], ["O", 0.9017, 0.9902, 0.5078], ["O", 0.7905, 0.3504, 0.7827], ["O", 0.3647, 0.3193, 0.9711], ["O", 0.3498, 0.9311, 0.8683], ["O", 0.6054, 0.4895, 0.0207], ["O", 0.8277, 0.0031, 0.9434], ["Ca", 0.7577, 0.8208, 0.8728], ["Hf", 0.4287, 0.4655, 0.0635], ["O", 0.3588, 0.4131, 0.4341], ["O", 0.2683, 0.8148, 0.4279], ["O", 0.0238, 0.2506, 0.1106], ["O", 0.1707, 0.6722, 0.8841], ["Hf", 0.9554, 0.6672, 0.2144], ["O", 0.5618, 0.8633, 0.8496], ["Hf", 0.9947, 0.9248, 0.6698], ["Ca", 0.4067, 0.1687, 0.1179], ["Hf", 0.9974, 0.6261, 0.8676], ["Ca", 0.4636, 0.7783, 0.5002], ["O", 0.4863, 0.3421, 0.1801], ["O", 0.1116, 0.9672, 0.7998], ["O", 0.3176, 0.4155, 0.6815], ["O", 0.9222, 0.1639, 0.685], ["Ca", 0.5016, 0.3075, 0.8091], ["O", 0.0231, 0.7115, 0.047], ["O", 0.0771, 0.7884, 0.5837], ["Hf", 0.4913, 0.9999, 0.751], ["Hf", 0.7512, 0.5196, 0.7366], ["O", 0.3184, 0.1898, 0.5365]]}, "run_times": ["r²SCAN and HSE06 on the channel's crystal in our DFT code (4 atoms): 11 s on 16 vCPUs (Intel Xeon).", "melt, quench and vibrations of the glass with PET-MAD, 6 runs (100 atoms): 1,491 to 6,026 s each on 4 vCPUs (AMD EPYC).", "r²SCAN relaxation of the glass in our DFT code, 6 runs (100 atoms): 121 to 696 s each on 16 vCPUs (AMD EPYC).", "levels of the glass in our DFT code, once with HSE06 and twice with dielectric-dependent PBE0, 6 runs (100 atoms): 595 to 1,280 s each on 16 vCPUs (AMD EPYC, Intel Xeon).", "melt and quench of the insulator on the channel with PET-MAD, 10 runs (285 atoms): 694 to 2,800 s each on 16 vCPUs (AMD EPYC, Intel Xeon).", "r²SCAN relaxation of the stack in our DFT code, 10 runs (375 atoms): 449 to 1,456 s each on 16 vCPUs (AMD EPYC, Intel Xeon)."]}